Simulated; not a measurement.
{"formula": "CaSi2O5", "space_group": "P-1", "property": "barrier to an ion's migration", "of": {"ion": "Ca", "charge": 2, "mechanism": "vacancy", "path": "the easiest that leads in all three directions"}, "method": {"name": "r²SCAN in a supercell, on paths from nudged elastic bands in the learned potential PET-MAD", "program": "The DFT code, with UPET 0.3.1 and ASE 3.30 for the paths", "known_error": "For doubly charged ions in crystals without moments we have compared only four barriers with measurements, which plain r²SCAN missed by 0.1 to 0.3 eV, three of them too low; the highest of those barriers is about 2.7 eV."}, "notes": ["The barrier is the least energy, above the lowest form of one isolated vacancy, at which the hops that were found join into one network in three directions. The energy to make the vacancy, its binding to other defects, and zero-point motion are left out.", "The supercell has 64 atoms and repeats every 8.4 Å, with the crystal's lattice held. The vacancy is made by removing Ca²⁺, against a uniform background charge, so no polaron goes with it.", "The potential's own figures and the size corrections come from structures that the learned potential PET-MAD relaxed and DFT didn't. The potential was trained on r²SCAN, and has no notion of charge.", "Each energy has its own size correction, for the strain between the defect and its periodic copies, which the potential finds in a cell of 320 atoms. By a sum over point charges, the charge's interaction with its copies makes the barrier too high by about 2.7 eV divided by the static permittivity, which wasn't calculated.", "An element's sites are numbered in the order in which the structure lists them.", "The search follows a limited number of forms and hops, and can miss a lower path.", "Fixed settings of the search for hops, unless a run says otherwise: BFGS relaxes the defect's forms to 0.015 eV/Å or for 150 steps, whichever comes first. Each hop is first relaxed halfway along, in up to 5 of the roomiest ways past the atoms in between. Only hops that may bear on a barrier, and a few more, get a band, by one of those ways. Another way gets one only if its middle lies below that band's top, so a lower way can be missed. A band starts with 5 to 9 images between its ends, and has springs of 1 eV/Å² and the improved tangent. FIRE moves it to 0.3 eV/Å or for 25 steps, and then, with its top image climbing and looser limits for the others, to 0.04 eV/Å or for 80 steps. A band that passes a resting place is split there. A top image that hasn't settled is then moved on its own, by BFGS. A hop is given up if its ends relax to other places, if over 0.12 eV/Å is left on its top image, or if an atom jumps over 2.2 Å between images. In a larger cell BFGS relaxes each form and saddle to 0.01 eV/Å or for 110 steps, with a saddle kept from moving along its band. Any band still running 120 minutes into the search is stopped, and so is any relaxation at 180 minutes.", "Fixed settings of DFT's correction of a hop: it takes up to 10 quasi-Newton steps, which start from the potential's force constants and move no atom over 0.2 Å. They end once the next is predicted to change the energy by under 0.02 eV, or 0.06 after the last that is allowed, and that change is added. A saddle whose first forces reach 0.15 eV/Å (rms) is also tested by a step off it, if any step is left.", "The remaining notes are on the crystal's structure and ground state.", "The measured crystal that matches it was made under high pressure, and may be only metastable at normal pressure.", "The gap in r²SCAN is typically 20 to 30% too narrow, by our tests."], "caution": "Some of these results are doubtful; see the notes after them.", "values": {"barrier_in_all_three_directions_eV": 5.07, "hops_calculated_in_DFT": [{"between": "Ca2 and Ca2", "length_Å": 4.93, "saddle_above_the_lowest_form_eV": 5.07}], "energy_above_the_lowest_form_eV": {"Ca2": 0.0, "Ca1": 0.1}, "neighbours_of_the_moving_ion": {"at_the_limiting_saddle": "3 O at 2.06 to 2.40 Å, 2 more O at 2.45 Å and 2 Si at 2.49 to 2.64 Å", "nearest_other_atom_there": "O at 2.76 Å", "nearest_O_there_had_they_not_moved": "1.54 to 2.78 Å", "nearest_O_when_it_is_on_its_lattice_site": "8 at 2.30 to 2.49 Å"}, "size_correction_in_the_barrier_eV": 0.65, "by_the_learned_potential_alone": {"barrier_in_all_three_directions_eV": 4.86, "energies_along_the_limiting_hop_without_size_correction_eV": [0.12, 0.41, 0.46, 1.77, 3.5, 4.31, 3.52, 1.87, 0.44, 0.41, 0.13], "limiting_hop_bows_by_Å": 0.3}}, "structure": {"cell": {"a": 6.52, "b": 7.243, "c": 7.55, "alpha": 69.52, "beta": 81.62, "gamma": 84.79}, "sites": [["Ca", "2i", 0.113, 0.5291, 0.2134], ["Ca", "2i", 0.318, 0.9587, 0.3202], ["Si", "1a", 0, 0, 0], ["Si", "1h", 0.5, 0.5, 0.5], ["Si", "2i", 0.1581, 0.1841, 0.5785], ["Si", "2i", 0.3, 0.7468, 0.778], ["Si", "2i", 0.3739, 0.3015, 0.93], ["O", "2i", 0.025, 0.8477, 0.2417], ["O", "2i", 0.0696, 0.199, 0.387], ["O", "2i", 0.1204, 0.8054, 0.9339], ["O", "2i", 0.2167, 0.496, 0.9002], ["O", "2i", 0.2496, 0.3998, 0.5386], ["O", "2i", 0.2537, 0.1002, 0.9853], ["O", "2i", 0.3263, 0.9985, 0.6338], ["O", "2i", 0.3846, 0.6893, 0.5809], ["O", "2i", 0.4499, 0.6573, 0.2554], ["O", "2i", 0.4779, 0.2761, 0.1231]], "relaxed_in": "r²SCAN", "starting_structure": "a measured one from the Crystallography Open Database"}, "ground_state": {"method": "r²SCAN", "program": "dft", "energy_above_hull_meV_per_atom": 62, "magnetic_order": "none"}, "notes_on_the_results": {"notes": ["As the potential relaxes it, without DFT, the vacancy is lowest at Ca1. It is 0.01 eV higher at Ca2.", "The path also needs 4 other kinds of hop, with lower saddles, which this calculation left to the potential.", "On the potential's vacancy and saddle, r²SCAN found forces of 0.37 eV/Å (rms). Relaxing them in r²SCAN moved atoms by up to 0.08 Å. That took 2 steps for the vacancy and 2 steps for the saddle.", "Of 13 candidate hops, the potential has a finished band for 6. With no correction for the cell's size, it has the limiting hop's top at 4.31 eV. The lowest hops that this calculation left to the potential are one from Ca1 to Ca1, of 3.90 Å, with its top at 3.14 eV; one from Ca1 to Ca1, of 4.25 Å, at 3.15 eV; one from Ca2 to Ca1, of 4.06 Å, at 3.29 eV.", "The easiest path, which crosses the crystal along c, takes 3.18 eV, by a calculation that rests partly on structures which only the potential relaxed.", "The potential's own barrier is rough, as any over 3 eV is, since a potential learns few cells that are so squeezed.", "In the supercell the potential has 3.15 eV for the saddle that limits its own easiest path, and on the same structures, with no atom moved, a second potential, PET-OMat, has 3.14 eV."]}, "run_times": {"this_property": ["The learned potential PET-MAD, relaxations and nudged elastic bands for a vacancy's hops, then single points of the smaller cell in PET-OMat (63 atoms, at least 6 paths, minima and saddles relaxed again with 319 atoms): 5.3 min on 16 vCPUs (AMD EPYC).", "The learned potential PET-MAD, finite-difference Hessian to precondition DFT's steps, 3 runs (63 atoms): 41 to 66 s each on 4 vCPUs, summing to 2.7 min.", "r²SCAN single point, 12 runs (63 atoms, 1 k-point, charged cell): 11 to 16 s each on 4 vCPUs (AMD EPYC), summing to 2.7 min.", "Together these used 1.8 vCPU-hours."]}}